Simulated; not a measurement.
{"formula": "BaBi4Ti4O15", "space_group": "I4/mmm", "property": "relaxed structure and formation energy", "method": {"name": "r²SCAN", "program": "dft", "known_error": "On oxides and halides in our tests, it missed measured formation enthalpies by 0.07 eV per atom and volumes by 1% on average. Its competing phases and elements may have used any of our builds. Put on one zero, their energies agreed within 0.13 meV per atom in nine of ten, but about one magnetic run in fifty ended in another state."}, "notes": ["A learned potential took the relaxation's first steps, and DFT finished it. No distortion of lower symmetry was looked for, except any that an order of spins or orbitals brings, so the crystal may be unstable against one.", "The values with spin–orbit coupling rest on a further run, with no atom moved. All the others leave it out. In our tests on four compounds of Pb, formation energies lay 0.12 eV per atom below measured enthalpies on average without the coupling, and 0.03 below with it.", "The hull is built from a list of measured and predicted phases of these elements, in the same method. Most of those were relaxed by a learned potential and then loosely by DFT, which in a few left the potential's cell as it was.", "In our tests the cohesive energies of 22 transition metals missed by 0.4 eV per atom on average, and a compound carries its elements' errors in proportion.", "Without spin–orbit coupling, which lowers free atoms of Tl, Pb, Bi and Po, the cohesive energy is too high.", "A label such as Bi1 counts that element's sites, in the structure's order.", "Our list of phases has no other structure of this formula, so none was compared.", "The relaxed crystal is itself among the listed phases, one from the Materials Project.", "With spin–orbit coupling a gap in r²SCAN is usually too narrow, so it needn't be nearer the real one than the gap without."], "caution": "Some of these results are doubtful; see the notes after them.", "values": {"formation_energy_eV_per_atom": -2.469, "energy_above_hull_meV_per_atom": 54, "cohesive_energy_eV_per_atom": 5.49, "band_gap_eV": 2.13, "gap_is_direct": false, "least_direct_gap_eV": 2.55, "density_g_per_cm3": 7.74, "volume_Å3_per_atom": 12.56, "magnetic_order": "none", "formation_energy_with_spin_orbit_eV_per_atom": -2.385, "band_gap_with_spin_orbit_eV": 1.76, "least_direct_gap_with_spin_orbit_eV": 2.14, "dimensions_of_bonding": 3, "is_polar": false, "nearest_neighbours_Å": {"Ti–O": 1.77, "Bi–O": 2.3, "Ba–O": 2.73}, "neighbours": {"Ba": "12 O (4 at 2.73 and 8 at 2.84 Å) [BaO₁₂ cuboctahedron]", "Bi1": "12 O (4 at 2.49, 4 at 2.74 and 4 at 2.86 Å) [BiO₁₂ cuboctahedron]", "Bi2": "8 O (4 at 2.30 and 4 at 2.89 Å) [1 more O at 3.41 Å]", "Ti1 and Ti2": "6 O at 1.77 to 2.18 Å [TiO₆ octahedron, uneven bonds, angles 79 to 101°]", "O1": "2 Ti at 2.06 Å (180° apart) and 4 Ba at 2.73 Å", "O2": "4 Bi at 2.30 Å", "O3": "1 Ti at 1.77 Å and 4 Bi at 2.89 Å", "O4": "2 Ti at 1.91 and 2.18 Å (180° apart) and 4 Bi at 2.74 Å", "O5": "2 Ti at 1.93 Å (179° apart), 2 Ba at 2.84 Å and 2 Bi at 2.86 Å", "O6": "2 Ti at 1.97 Å (158° apart) and 2 Bi at 2.49 Å"}, "shortest_distances_of_other_pairs_Å": {"Bi–Ti": 3.36, "Ba–Ti": 3.42, "Bi–Bi": 3.69, "Ba–Ba": 3.87, "Ti–Ti": 3.87}, "lowest_mixture_of_other_formulas": [{"formula": "Bi4Ti3O12", "space_group": "Aea2", "share_of_atoms": 0.792, "formation_energy_eV_per_atom": -2.29, "structure_is_from": "the Materials Project"}, {"formula": "BaTiO3", "space_group": "R3m", "share_of_atoms": 0.208, "formation_energy_eV_per_atom": -3.408, "structure_is_from": "the Materials Project"}], "energy_above_that_mixture_meV_per_atom": 54}, "measured": ["Measured on BaBi4Ti4O15 (bismuth layer structure): density 7.473 g/cm³ (theoretical (X-ray) density).", "Measured on BaBi4Ti4O15 (orthorhombic Aurivillius, Cmc21): optical gap 3.2 eV (direct, UV-vis absorption)."], "structure": {"cell": {"a": 3.866, "c": 40.35}, "sites": [["Ba", "2a", 0, 0, 0], ["Bi", "4e", 0, 0, 0.1038], ["Bi", "4e", 0, 0, 0.2192], ["Ti", "4e", 0, 0, 0.3477], ["Ti", "4e", 0, 0, 0.449], ["O", "2b", 0, 0, 0.5], ["O", "4d", 0, 0.5, 0.25], ["O", "4e", 0, 0, 0.3038], ["O", "4e", 0, 0, 0.4017], ["O", "8g", 0, 0.5, 0.0515], ["O", "8g", 0, 0.5, 0.1429]], "relaxed_in": "r²SCAN", "before_relaxation": {"source": "a calculated one from the Alexandria database", "space_group": "I4/mmm", "cell": {"a": 3.897, "c": 40.913}, "sites": [["Ba", "2a", 0, 0, 0], ["Bi", "4e", 0, 0, 0.1035], ["Bi", "4e", 0, 0, 0.2192], ["Ti", "4e", 0, 0, 0.3483], ["Ti", "4e", 0, 0, 0.4491], ["O", "2b", 0, 0, 0.5], ["O", "4d", 0, 0.5, 0.25], ["O", "4e", 0, 0, 0.3045], ["O", "4e", 0, 0, 0.402], ["O", "8g", 0, 0.5, 0.0514], ["O", "8g", 0, 0.5, 0.1424]]}}, "notes_on_the_results": {"notes": ["Through its 12 O, Ba shares faces with 4 Ba, 2 Bi and 8 Ti, and corners with 4 Ba and 8 Bi. Through its 12 O, Bi1 shares faces with 1 Ba, 4 Bi and 8 Ti, and corners with 4 Ba and 4 Bi. Through its 8 O, Bi2 shares faces with 4 Bi, edges with 4 Bi, and corners with 4 Bi and 4 Ti. Through its 6 O, Ti1 shares faces with 4 Bi, and corners with 4 Bi and 5 Ti (Ti–O–Ti 158 to 180°). Through its 6 O, Ti2 shares faces with 4 Ba and 4 Bi, and corners with 6 Ti (Ti–O–Ti 179 to 180°).", "The strongest bonds, judged by their lengths, form layers, but the longer bonds between those add up to enough for the network to count as three-dimensional. They wouldn't if all were about 0.1 Å longer, so calling it three-dimensional says little about how firmly the layers hold.", "The formation energy is relative to bcc Ba, rhombohedral Bi, ω-Ti (lower in r²SCAN than its usual form) and O₂ molecules.", "No moments survive from a start with parallel spins.", "The band gap is indirect, from the zone-boundary point k = (0.5, 0.5, 0) to the zone-boundary point k = (0, 0, 1). The least direct gap lies at the zone-boundary point k = (0, 0, 1). Here k is in the reciprocal axes of the conventional cell.", "Without spin–orbit coupling, a wide gap in r²SCAN of an oxide of Bi is typically within about 10% of the measured edge of absorption."]}, "run_times": {"relaxation_and_ground_state": ["The learned potential PET-MAD, first guess at the structure, which DFT may not use (24 atoms): 20 s on 4 vCPUs (AMD EPYC).", "r²SCAN single point, 2 runs (24 atoms): 8 s (25 k-points) and 18 s (49 k-points, spin-polarised) on 4 vCPUs (AMD EPYC).", "r²SCAN relaxation, 2 runs (24 atoms): 11 s (121 k-points, 2 steps) and 13 s (49 k-points, 8 steps) on 16 vCPUs (AMD EPYC).", "r²SCAN single point with band energies (24 atoms, 49 k-points, bands at 48 k-points): 11 s on 16 vCPUs (AMD EPYC).", "r²SCAN single point with band energies, 2 runs (24 atoms, 49 k-points): 15 s (bands at 10 k-points) and 25 s (bands at 21 k-points) on 4 vCPUs (AMD EPYC).", "r²SCAN+SOC single point with band energies, 2 runs (24 atoms, 25 k-points): 15 s (with a search for the band edges over many further k-points) and 17 s (bands at 9 k-points) on 16 vCPUs (AMD EPYC).", "Together these used 24 vCPU-minutes."]}}